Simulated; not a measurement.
{"formula": "Pd9Cu3B5", "space_group": "P-62m", "property": "electric field gradients and quadrupole couplings", "method": {"name": "r²SCAN", "program": "our DFT code", "known_error": "In our tests on 74 crystals, 83 quadrupole couplings of various elements lay typically 10% from the measured ones, and within 25% four times in five, though small ones can be far off."}, "notes": ["The gradients are for atoms at rest. Vzz is the tensor's principal value of largest size. A coupling is the size of eQVzz/h, for the isotope's tabulated quadrupole moment Q (Stone, IAEA, INDC(NDS)-0833, 2021). A site's number counts its element's sites in the structure's order."], "caution": "Some of these results are doubtful; see the notes after them.", "structure": {"cell": {"a": 8.972, "c": 2.923}, "sites": [["Pd", "3f", 0.1767, 0, 0], ["Pd", "6k", 0.1949, 0.7338, 0.5], ["Cu", "3f", 0.4568, 0, 0], ["B", "2c", "1/3", "2/3", 0], ["B", "3g", 0.8137, 0, 0.5]], "relaxed_in": "r²SCAN", "starting_structure": "a guess, made by putting other elements into another crystal's structure, and relaxing or resizing it with learned potentials"}, "values": {"sites": {"Pd1": {"Vzz_1e21_V_per_m2": -2.69, "asymmetry": 0.67, "isotope": "105Pd", "quadrupole_coupling_size_MHz": 42.9, "highest_NQR_line_MHz": 12.0}, "Pd2": {"Vzz_1e21_V_per_m2": -5.34, "asymmetry": 0.41, "isotope": "105Pd", "quadrupole_coupling_size_MHz": 85.3, "highest_NQR_line_MHz": 24.8}, "Cu": {"Vzz_1e21_V_per_m2": -1.16, "asymmetry": 0.85, "Vzz_axis": "at right angles to c (towards a neighbouring Pd)", "isotope": "63Cu", "quadrupole_coupling_size_MHz": 6.17, "highest_NQR_line_MHz": 3.44}, "B1": {"Vzz_1e21_V_per_m2": -0.69, "asymmetry": 0.0, "isotope": "11B", "quadrupole_coupling_size_MHz": 0.673, "highest_NQR_line_MHz": 0.337}, "B2": {"Vzz_1e21_V_per_m2": -0.74, "asymmetry": 0.14, "isotope": "11B", "quadrupole_coupling_size_MHz": 0.731, "highest_NQR_line_MHz": 0.367}}}, "ground_state": {"method": "r²SCAN", "program": "our DFT code", "energy_above_hull_meV_per_atom": 98, "magnetic_order": "none"}, "notes_on_the_results": {"notes": ["By Löwdin's projections, Cu's d orbitals hold 9.79 electrons, and dxy + dx²−y² − (dxz + dyz)/2 − dz² is 0.00, with z along the axis of Vzz. These counts move charge from anions to cations, so they compare only between sites with like neighbours, and to about 0.03 electron. A positive imbalance makes Vzz more positive, but uneven p orbitals, which aren't counted, often outweigh it.", "The gradient at Pd1 and Pd2 is what is left of large parts that cancel. In our repeats of gradients over 0.3 × 10²¹ V/m² that passed our other checks, our DFT code's and VASP's sizes differed by over a quarter at 3 of 36 sites of Pd and 12 of 55 of Pt.", "At Pd1, Pd2, B1 and B2, a coarser mesh of k-points may change the gradient by up to a quarter, or by 0.04 × 10²¹ V/m² where it is small.", "Where the asymmetry is near 1, Vzz's sign and axis say little."]}, "run_times": {"this_property": ["Our DFT code, r²SCAN single point with electric field gradients (17 atoms, 1,078 k-points): 23 s on 16 vCPUs (Intel Xeon).", "Our DFT code, r²SCAN single point with electric field gradients (17 atoms, 612 k-points): 84 s on 4 vCPUs (Intel Xeon).", "Our DFT code, r²SCAN single point (17 atoms, 612 k-points): 2.0 min on 4 vCPUs (Intel Xeon).", "Together these used 20 vCPU-minutes."]}}